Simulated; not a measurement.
{"material": "amorphous P₀.₇Al₀.₃O₁.₈₉N₀.₂₁ on GaN", "family": "amorphous insulators on GaN and silicon carbide", "design": {"channel": "GaN", "host": "P", "guest": "Al", "share": 0.3, "nitrogen": 0.1}, "what": "one cell of amorphous P₀.₇Al₀.₃O₁.₈₉N₀.₂₁", "formula": "Al11N7O71P26", "method": "Quenched from the melt with the learned potential PET-MAD, which also gave the vibrations, and relaxed with its cell in r²SCAN (our DFT code). The gap with vibrations is from one snapshot, so its difference from the gap at rest is noisy. A gap is at Γ. It passes over one filled level for every 20 anions, and up to as many empty ones that are spread over fewer than ten atoms. The optical permittivity is from r²SCAN in VASP.", "check_against_measurements": {"summary": "Barriers for holes were compared with 18 photoemission values from three groups, mostly of simple oxides on GaN. A change of insulator within one group's values was 0.63 eV off, against 1.03 eV for predicting no change, but among the metal oxides alone it was hardly better than predicting no change. Barriers for electrons failed the same check (1.6 eV off, no better than no change), and oxynitrides, the interface's own dipole and the other properties are unchecked.", "properties": {"barrier for holes": {"bar": "missed, with an error in a change of 0.63 eV, where 0.5 was allowed and predicting no change gives 1.03", "least_change_taken_as_resolved": "0.65 eV"}}, "failed": {"barrier for electrons": "an error in a change of 1.63 eV, against a bar of 0.50 and 1.60 for predicting no change"}}, "known_limit": "Against 12 measured cases on GaN and SiC, ten of this method's conduction edges were within about 0.8 eV, as often high as low. MgO's was about 3 eV too low, and that of an oxide of Al and Ti 1.5 eV too high. So a change in the barrier for electrons between insulators was no better than predicting none.", "caveats": ["By our own rule, a cell is partly crystallised if its cations' strongest Bragg peak is over half a perfect crystal's. Glassy ones have 0.15 to 0.4 of it, and some lie between.", "The hybrid's gaps of these glasses can miss those of real films by about 2 eV either way. Silica's is 9.9 eV against a measured 8.9 (Afanas'ev and Stesmans, 2000), and MgO's barriers on GaN are 2.3 eV for holes and 0.1 for electrons, against a measured 1.2 and 2.8 (Supardan and colleagues, 2019)."], "quench_ps": 14.7, "partly_crystallised": false, "density_g_cm3": 2.251, "optical_permittivity_zz": 2.254, "gap_ev": {"r2scan": 5.451, "hse06": 6.612, "dielectric_dependent_pbe0": 9.279, "dielectric_dependent_pbe0_with_vibrations": 9.076}, "cations": {"Al": {"anions_around": 4.545, "median_bond_angstrom": 1.783}, "P": {"anions_around": 3.846, "median_bond_angstrom": 1.543}}, "largest_force_left_ev_angstrom": 0.084, "structure_from_learned_potential": {"lattice_angstrom": [[12.001, 0.0, 0.0], [0.0, 12.001, 0.0], [0.0, 0.0, 12.001]], "sites_fractional": [["O", 0.6872, 0.0219, 0.2361], ["Al", 0.6017, 0.1371, 0.2135], ["Al", 0.5229, 0.2221, 0.6], ["Al", 0.2695, 0.1222, 0.5647], ["P", 0.4988, 0.8808, 0.5728], ["O", 0.3268, 0.5448, 0.0179], ["O", 0.0163, 0.1689, 0.6378], ["O", 0.2437, 0.978, 0.5882], ["P", 0.0621, 0.6219, 0.1971], ["O", 0.3261, 0.054, 0.7973], ["O", 0.8638, 0.3668, 0.2576], ["O", 0.6954, 0.2464, 0.226], ["P", 0.6676, 0.4633, 0.859], ["O", 0.4937, 0.1172, 0.7052], ["O", 0.2847, 0.4105, 0.1795], ["O", 0.4306, 0.372, 0.04], ["O", 0.2647, 0.4417, 0.6242], ["O", 0.2388, 0.9484, 0.1682], ["O", 0.4118, 0.1409, 0.5098], ["Al", 0.0083, 0.9326, 0.7937], ["O", 0.1878, 0.1536, 0.9227], ["P", 0.1437, 0.721, 0.7654], ["Al", 0.0011, 0.3802, 0.3163], ["P", 0.4383, 0.0673, 0.401], ["O", 0.9968, 0.1164, 0.045], ["O", 0.1673, 0.17, 0.4722], ["O", 0.8137, 0.0232, 0.0721], ["O", 0.3151, 0.7826, 0.0675], ["O", 0.7757, 0.3251, 0.5088], ["Al", 0.2501, 0.6665, 0.0101], ["O", 0.0141, 0.4581, 0.4431], ["P", 0.9376, 0.5562, 0.4792], ["P", 0.0633, 0.1421, 0.4054], ["O", 0.0391, 0.7905, 0.7873], ["O", 0.2628, 0.2325, 0.665], ["O", 0.8496, 0.5236, 0.0303], ["N", 0.475, 0.6482, 0.8184], ["P", 0.5362, 0.9997, 0.0189], ["O", 0.7151, 0.6419, 0.1472], ["P", 0.6467, 0.3964, 0.4766], ["O", 0.6501, 0.5356, 0.9726], ["P", 0.9382, 0.0049, 0.0374], ["O", 0.6765, 0.4172, 0.3433], ["P", 0.8854, 0.4315, 0.9434], ["P", 0.3236, 0.3424, 0.6888], ["N", 0.816, 0.1187, 0.5719], ["O", 0.1526, 0.3132, 0.0539], ["O", 0.5034, 0.9658, 0.437], ["N", 0.2365, 0.9426, 0.9556], ["P", 0.7733, 0.2386, 0.6039], ["P", 0.0725, 0.7545, 0.4025], ["O", 0.5523, 0.1147, 0.078], ["O", 0.9581, 0.6894, 0.173], ["O", 0.9512, 0.3419, 0.9978], ["O", 0.0366, 0.5046, 0.2279], ["O", 0.9983, 0.2194, 0.8349], ["P", 0.9345, 0.0721, 0.5891], ["O", 0.2169, 0.7871, 0.6782], ["O", 0.1252, 0.6831, 0.3016], ["O", 0.4582, 0.5272, 0.1857], ["O", 0.3117, 0.3693, 0.4317], ["O", 0.1298, 0.009, 0.7873], ["O", 0.702, 0.4265, 0.1377], ["N", 0.6288, 0.9123, 0.0554], ["O", 0.944, 0.4936, 0.8501], ["O", 0.0956, 0.0789, 0.3005], ["O", 0.7016, 0.529, 0.7636], ["O", 0.8423, 0.5786, 0.4074], ["P", 0.2448, 0.8526, 0.5598], ["P", 0.9846, 0.2647, 0.7206], ["P", 0.7252, 0.5435, 0.0802], ["N", 0.5181, 0.0037, 0.8891], ["O", 0.2108, 0.7012, 0.8708], ["O", 0.9175, 0.5422, 0.6055], ["O", 0.7875, 0.8504, 0.19], ["O", 0.362, 0.8134, 0.5326], ["O", 0.8582, 0.2893, 0.6973], ["Al", 0.0021, 0.5097, 0.7165], ["P", 0.2185, 0.0413, 0.8737], ["P", 0.4529, 0.0943, 0.8225], ["P", 0.2066, 0.307, 0.1677], ["O", 0.7706, 0.3822, 0.9015], ["O", 0.3213, 0.0391, 0.3597], ["O", 0.9372, 0.9613, 0.917], ["O", 0.2692, 0.196, 0.1832], ["O", 0.5675, 0.3879, 0.8532], ["N", 0.4596, 0.7355, 0.7983], ["O", 0.0224, 0.6656, 0.4835], ["O", 0.4199, 0.9613, 0.0789], ["O", 0.5814, 0.7942, 0.5507], ["O", 0.1392, 0.6332, 0.0984], ["O", 0.9883, 0.9203, 0.1179], ["P", 0.7212, 0.9454, 0.1402], ["Al", 0.9263, 0.8241, 0.2124], ["Al", 0.2328, 0.0688, 0.2472], ["P", 0.2693, 0.4686, 0.4883], ["O", 0.3218, 0.3776, 0.8107], ["O", 0.4371, 0.2004, 0.8893], ["O", 0.4984, 0.1378, 0.3155], ["O", 0.5723, 0.2898, 0.4735], ["N", 0.1581, 0.8246, 0.4677], ["O", 0.1094, 0.6086, 0.7174], ["O", 0.0498, 0.3688, 0.6956], ["P", 0.3843, 0.4709, 0.1076], ["Al", 0.4367, 0.3425, 0.9002], ["O", 0.9986, 0.0462, 0.4784], ["O", 0.1222, 0.3145, 0.261], ["Al", 0.0626, 0.2285, 0.9724], ["O", 0.9433, 0.9727, 0.6661], ["P", 0.7397, 0.3617, 0.2463], ["P", 0.3004, 0.9088, 0.0635], ["O", 0.6621, 0.2362, 0.6612], ["O", 0.9825, 0.8268, 0.3485], ["O", 0.9839, 0.2377, 0.3934], ["O", 0.443, 0.3357, 0.6487]]}, "structure_after_r2scan": {"lattice_angstrom": [[12.297, -0.436, -0.152], [-0.436, 11.628, 0.433], [-0.152, 0.433, 12.088]], "sites_fractional": [["O", 0.7067, 0.0558, 0.2345], ["Al", 0.6105, 0.1588, 0.2094], ["Al", 0.5342, 0.1969, 0.6047], ["Al", 0.2809, 0.1395, 0.5151], ["P", 0.4783, 0.8203, 0.5245], ["O", 0.3256, 0.559, 0.0251], ["O", 0.0151, 0.1677, 0.6406], ["O", 0.2494, 0.9924, 0.5753], ["P", 0.0754, 0.6263, 0.2088], ["O", 0.3222, 0.0778, 0.8202], ["O", 0.8697, 0.3822, 0.2547], ["O", 0.6865, 0.2914, 0.1984], ["P", 0.6695, 0.5011, 0.8646], ["O", 0.4888, 0.0893, 0.7141], ["O", 0.2795, 0.402, 0.1739], ["O", 0.382, 0.3636, 0.0092], ["O", 0.3174, 0.4377, 0.5725], ["O", 0.2396, 0.9352, 0.1981], ["O", 0.437, 0.1195, 0.5074], ["Al", 0.0079, 0.9251, 0.811], ["O", 0.183, 0.1695, 0.9277], ["P", 0.1413, 0.7272, 0.776], ["Al", 0.0036, 0.3715, 0.3211], ["P", 0.4388, 0.0673, 0.3902], ["O", 0.997, 0.0977, 0.0525], ["O", 0.1486, 0.1735, 0.4677], ["O", 0.807, 0.0082, 0.0674], ["O", 0.3194, 0.7891, 0.0849], ["O", 0.7813, 0.32, 0.5155], ["Al", 0.2501, 0.6779, 0.0182], ["O", 0.9975, 0.4336, 0.4518], ["P", 0.943, 0.5434, 0.4777], ["P", 0.0487, 0.1288, 0.405], ["O", 0.0372, 0.7804, 0.8068], ["O", 0.2809, 0.2263, 0.6351], ["O", 0.8696, 0.5235, 0.0248], ["N", 0.5027, 0.7118, 0.8432], ["P", 0.5271, 0.0071, 0.0439], ["O", 0.7916, 0.7036, 0.0958], ["P", 0.6622, 0.3908, 0.4835], ["O", 0.6785, 0.5735, 0.9758], ["P", 0.9275, 0.9854, 0.0408], ["O", 0.6931, 0.4209, 0.3521], ["P", 0.8759, 0.4261, 0.9379], ["P", 0.3504, 0.3339, 0.6615], ["N", 0.8181, 0.1065, 0.579], ["O", 0.1259, 0.3237, 0.0544], ["O", 0.4684, 0.9449, 0.3972], ["N", 0.2336, 0.96, 0.9872], ["P", 0.7783, 0.2239, 0.6113], ["P", 0.068, 0.7585, 0.3958], ["O", 0.557, 0.1316, 0.0786], ["O", 0.96, 0.6594, 0.1922], ["O", 0.9249, 0.3222, 0.9887], ["O", 0.0761, 0.5048, 0.258], ["O", 0.9945, 0.2022, 0.8389], ["P", 0.933, 0.0623, 0.5991], ["O", 0.1953, 0.8086, 0.6807], ["O", 0.1339, 0.7118, 0.2954], ["O", 0.474, 0.4839, 0.159], ["O", 0.3261, 0.3008, 0.4242], ["O", 0.1304, 0.008, 0.8088], ["O", 0.7251, 0.5024, 0.1674], ["N", 0.6111, 0.9193, 0.0943], ["O", 0.936, 0.4878, 0.8414], ["O", 0.0815, 0.0595, 0.3107], ["O", 0.7096, 0.5694, 0.7674], ["O", 0.8521, 0.5784, 0.4057], ["P", 0.2299, 0.8649, 0.5575], ["P", 0.9867, 0.2566, 0.7244], ["P", 0.7681, 0.5836, 0.0681], ["N", 0.4991, 0.9994, 0.9169], ["O", 0.218, 0.7157, 0.8758], ["O", 0.9225, 0.5341, 0.6035], ["O", 0.7729, 0.8612, 0.2297], ["O", 0.3335, 0.8054, 0.5369], ["O", 0.8631, 0.279, 0.7013], ["Al", 0.0054, 0.5073, 0.7166], ["P", 0.2162, 0.0546, 0.8922], ["P", 0.4532, 0.0935, 0.8328], ["P", 0.188, 0.3027, 0.1633], ["O", 0.7515, 0.3993, 0.9061], ["O", 0.3123, 0.0779, 0.3672], ["O", 0.9269, 0.951, 0.9208], ["O", 0.2383, 0.1857, 0.1694], ["O", 0.5566, 0.443, 0.868], ["N", 0.4494, 0.7678, 0.794], ["O", 0.043, 0.6445, 0.4723], ["O", 0.4144, 0.98, 0.1122], ["O", 0.4977, 0.7185, 0.4659], ["O", 0.1358, 0.6453, 0.1007], ["O", 0.9642, 0.889, 0.1202], ["P", 0.7179, 0.9552, 0.1608], ["Al", 0.8897, 0.7839, 0.2108], ["Al", 0.2134, 0.0605, 0.2569], ["P", 0.3187, 0.4257, 0.4396], ["O", 0.336, 0.3775, 0.7751], ["O", 0.4762, 0.2155, 0.87], ["O", 0.5054, 0.1444, 0.3068], ["O", 0.5865, 0.2788, 0.4779], ["N", 0.1409, 0.8426, 0.4647], ["O", 0.1135, 0.6095, 0.7312], ["O", 0.0552, 0.3682, 0.7036], ["P", 0.3766, 0.4577, 0.0915], ["Al", 0.437, 0.3519, 0.8822], ["O", 0.9873, 0.0325, 0.4909], ["O", 0.1153, 0.3039, 0.2619], ["Al", 0.0541, 0.2204, 0.9742], ["O", 0.9424, 0.961, 0.6827], ["P", 0.7492, 0.392, 0.2476], ["P", 0.2989, 0.9159, 0.0912], ["O", 0.6701, 0.2106, 0.6674], ["O", 0.9664, 0.8067, 0.3434], ["O", 0.9679, 0.2186, 0.3803], ["O", 0.4698, 0.3196, 0.6446]]}, "run_times": ["r²SCAN and HSE06 on the channel's crystal in our DFT code (4 atoms): 11 s on 16 vCPUs (Intel Xeon).", "melt, quench and vibrations of the glass with PET-MAD, 6 runs (115 atoms): 2,395 to 2,851 s each on 4 vCPUs (AMD EPYC).", "r²SCAN relaxation of the glass in our DFT code, 5 runs (115 atoms): 349 to 838 s each on 16 vCPUs (Intel Xeon).", "levels of the glass in our DFT code, once with HSE06 and twice with dielectric-dependent PBE0, 5 runs (115 atoms): 348 to 466 s each on 16 vCPUs (Intel Xeon).", "r²SCAN relaxation of the glass in our DFT code, with no result: 1,314 s on 16 vCPUs (Intel Xeon).", "melt and quench of the insulator on the channel with PET-MAD, 10 runs (297 atoms): 1,341 to 1,916 s each on 16 vCPUs (AMD EPYC).", "r²SCAN relaxation of the stack in our DFT code, 10 runs (387 atoms): 606 to 2,445 s each on 16 vCPUs (Intel Xeon)."]}